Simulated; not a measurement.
{"formula": "Na2HoWO4(PO4)", "space_group": "Ibca", "property": "orbital make-up of the electronic states", "method": {"name": "r²SCAN, with Löwdin's projections of the states", "program": "our DFT code", "known_error": "In our tests on 61 crystals, our DFT code and VASP agreed within 0.05 eV on a centre and 1 point on a share nine times in ten, but another choice of orbitals often changes a share by 10 to 60% of itself, and typically moves a centre by 0.1 eV, or by 0.3 for an early metal's d and 0.7 for a metal's p."}, "notes": ["Our DFT code projects the states on free atoms' orbitals, made orthogonal by Löwdin's method, and our own script averages over energy, so counts and shares are approximate.", "A shell's centre is the mean energy of the middle 80% of its filled states, over all its element's atoms, and its marks are the means around their 10% and 90% points. Its count includes its share of the bonds, so a formally empty shell has one too.", "What a shell has below the lowest energy that is counted, as in the 2s bands of N, O and F, is left out, so its count can be short.", "Energies are from the valence-band top, and states are counted down to −12 eV. A shell may have gaps between its marks, so its centre is a mean and needn't be a level. Weight in a distant band can pull a mark far out, and the centre too.", "The shares of the highest filled and the lowest empty state are means over any states that are degenerate with them. Those within 0.3 eV can differ, since a flatter band nearby can outweigh that state.", "The rest of the states lies in shells that aren't named, such as most elements' outer s, or in no orbital, as between the atoms. At the lowest empty state it is so large that the named shells are a poor description. Most metals' empty p shells aren't projected on, so their neighbours' counts and shares take in part of that weight.", "The d shell of Ho is wide enough to take in part of the neighbours' states, so its weight in the filled states can be too high.", "These states are calculated without spin–orbit coupling, which would split W 5d.", "The remaining notes are on the crystal's structure and ground state.", "Ho is calculated as trivalent, with its 4f electrons held in the core, so their moment and levels are left out. Its PAW file is pslibrary's, regenerated with an added f projector that was set by agreement with VASP.", "The gap in r²SCAN is usually too narrow, but the 4f levels that are left out, above all Pr's and Tb's, can really lie inside a wide gap, and make the real one narrower still.", "The ground state's values with spin–orbit coupling are our DFT code's without it, plus the changes that VASP finds in r²SCAN, since our DFT code can't add it with our PAW files that hold 4f electrons in the core."], "structure": {"cell": {"a": 6.85, "b": 12.046, "c": 17.971}, "sites": [["Na", "16f", 0.0064, 0.053, 0.1543], ["Ho", "8d", 0.25, 0.3211, 0], ["W", "8e", 0, 0.25, 0.3223], ["P", "8d", 0.25, 0.0682, 0], ["O", "16f", 0.0397, 0.1293, 0.7684], ["O", "16f", 0.0743, 0.1479, 0.0068], ["O", "16f", 0.2114, 0.227, 0.379], ["O", "16f", 0.2399, 0.0079, 0.5684]], "relaxed_in": "r²SCAN", "starting_structure": "a calculated one from the Materials Project"}, "values": {"filled_shells": {"Ho 5d": {"electrons_per_atom": 1.2, "centre_eV": -2.95, "lower_mark_eV": -5.5, "upper_mark_eV": -0.8}, "W 5d": {"electrons_per_atom": 3.2, "centre_eV": -3.16, "lower_mark_eV": -3.7, "upper_mark_eV": -2.5}, "P 3p": {"electrons_per_atom": 1.0, "centre_eV": -4.65, "lower_mark_eV": -5.2, "upper_mark_eV": -3.0}, "O 2p": {"electrons_per_atom": 4.9, "centre_eV": -1.88, "lower_mark_eV": -4.5, "upper_mark_eV": -0.2}}, "shares_within_0.3_eV_of_the_valence_band_top_percent": {"O 2p": 98, "the rest": 1}, "shares_within_0.3_eV_of_the_conduction_band_bottom_percent": {"W 5d": 56, "O 2p": 30, "Ho 5d": 3, "the rest": 11}, "shares_of_the_highest_filled_state_percent": {"O 2p": 98, "the rest": 1}, "shares_of_the_lowest_empty_state_percent": {"W 5d": 39, "O 2p": 19, "Ho 5d": 1, "the rest": 41}}, "ground_state": {"method": "r²SCAN", "program": "our DFT code", "energy_above_hull_meV_per_atom": 24, "magnetic_order_without_4f_moments": "none"}, "run_times": {"this_property": ["Our DFT code, r²SCAN single point with density of states (52 atoms, 5×5×5 k-mesh, 10×10×10 k-mesh for the density of states): 7.9 min on 16 vCPUs (AMD EPYC)."]}}